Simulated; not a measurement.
{"material": "amorphous In₆₆Zn₃₄ oxide", "nominal_atomic_percent": {"In": 28.33, "O": 57.08, "Zn": 14.59}, "how_its_cells_were_made": "The learned potential PET-MAD-S 1.6 cooled 6 melts of about 99 atoms (starting temperature 3200 to 3600 K) at 70 to 230 K/ps, with its pressure corrected to DFT's, to 45% of their starting temperature, and then to 300 K in a few ps. VASP, in r²SCAN+rVV10 without spin, then relaxed each glass's atoms and volume at 0 K. Springs kept the hot anions from pairing. So fast a quench leaves more disorder than a real glass has, and the composition may really crystallise or unmix.", "cell": "Number 1 of 6. One cell's values scatter about the glass's.", "atoms_in_the_cell": {"In": 28, "O": 56, "Zn": 14}, "structure": {"method": "A learned potential's quench, last relaxed in r²SCAN+rVV10 by our DFT code.", "cubic_cell_side_angstrom": 10.924, "positions_angstrom": {"In": [[8.53, 10.77, 3.34], [2.32, 7.72, 2.21], [2.35, 0.65, 9.34], [9.95, 1.45, 8.77], [2.38, 5.07, 4.7], [1.97, 5.75, 7.66], [0.07, 0.65, 0.98], [7.96, 4.38, 3.68], [9.17, 8.94, 9.11], [4.72, 7.32, 4.95], [5.46, 4.28, 5.75], [9.93, 10.27, 6.37], [4.52, 1.0, 6.4], [9.92, 7.56, 3.9], [6.82, 7.79, 2.12], [1.85, 3.58, 10.63], [7.1, 3.71, 8.68], [1.33, 2.03, 6.5], [10.4, 5.03, 6.16], [1.5, 8.57, 9.81], [8.11, 2.59, 0.83], [4.27, 8.76, 7.73], [4.81, 4.96, 2.57], [9.78, 5.86, 9.89], [10.68, 5.04, 2.09], [7.66, 6.92, 6.87], [2.71, 2.53, 2.78], [4.55, 10.24, 3.01]], "O": [[0.2, 9.24, 5.01], [3.99, 3.64, 4.16], [5.35, 0.37, 4.67], [7.32, 0.94, 2.14], [0.49, 7.0, 2.61], [5.02, 7.61, 9.37], [3.46, 8.87, 5.76], [2.83, 7.61, 0.24], [9.36, 1.18, 10.76], [3.55, 3.89, 1.25], [1.6, 1.5, 4.41], [6.12, 5.66, 4.2], [1.13, 4.04, 3.35], [0.34, 4.95, 0.15], [2.67, 0.68, 7.21], [8.45, 9.0, 7.06], [8.4, 4.21, 10.3], [7.14, 4.86, 6.97], [1.26, 10.42, 10.76], [0.93, 2.26, 8.97], [2.12, 7.82, 7.94], [7.8, 7.02, 0.48], [3.86, 5.71, 6.24], [7.99, 1.92, 7.99], [10.81, 5.37, 8.14], [1.37, 2.18, 1.21], [3.5, 2.22, 9.98], [5.64, 10.59, 7.54], [6.64, 3.84, 1.89], [8.53, 8.79, 2.96], [8.25, 6.95, 8.84], [10.49, 0.45, 2.98], [9.54, 3.52, 5.05], [5.05, 2.84, 7.25], [5.53, 9.53, 1.19], [3.41, 6.46, 3.44], [5.3, 6.42, 1.17], [10.55, 7.83, 10.16], [5.6, 4.5, 9.88], [3.41, 9.81, 9.36], [1.51, 4.02, 6.38], [5.97, 8.03, 6.5], [8.94, 5.95, 2.81], [6.87, 2.89, 4.76], [6.45, 1.69, 10.5], [8.2, 0.17, 5.33], [2.9, 4.97, 9.34], [4.43, 1.35, 2.22], [7.43, 9.82, 9.88], [9.44, 3.21, 2.34], [10.29, 1.42, 6.59], [5.72, 8.61, 3.67], [9.11, 6.52, 5.49], [1.05, 6.46, 5.61], [10.57, 10.34, 8.41], [2.55, 9.68, 2.85]], "Zn": [[4.21, 6.07, 10.41], [6.87, 5.28, 0.39], [6.77, 10.84, 0.52], [1.21, 10.57, 3.91], [4.34, 8.88, 10.8], [10.73, 2.49, 3.72], [5.95, 1.87, 3.41], [6.81, 9.83, 6.09], [6.81, 7.76, 9.93], [4.19, 3.6, 8.78], [8.35, 2.13, 5.94], [6.76, 0.52, 8.86], [1.67, 8.27, 5.98], [4.83, 2.44, 0.49]]}}, "density": {"method": "The volume that VASP's r²SCAN+rVV10 gave after the learned potential's quench.", "known_error": "It was 4% from the measured density (root mean square) in 45 oxide glasses and dense films.", "g_per_cm3": 6.4}, "thermal_conductivity": {"method": "Calculated by the harmonic theory of Allen and Feldman, in r²SCAN+rVV10 without spin, by our plane-wave PAW DFT code. That relaxed the cell's atoms again at its volume, to 0.003 eV/Å, and found its force constants by perturbation theory, at 500 eV and Γ. They were interpolated to 4×4×4 wavevectors, with the long-ranged forces of the Born charges. A mode's diffusivity sums its couplings to the others by the heat flux, and we gave that sum's delta function a Gaussian's standard deviation of 0.97 meV, which is four spacings of the lower half of the modes. The modes have Bose–Einstein statistics, and the structure is frozen at every temperature. Anharmonicity, the long free paths of sound waves, any electrons' heat and a film's interfaces are left out.", "known_error": "It usually reads low, and it failed its check on films. For about 55 bulk oxide glasses at room temperature, it gave a median 0.8 of the measured value, and 0.65 to 1.1 for eight in ten. About a quarter of those were measured as diffusivities, which we multiplied by our own heat capacities. For 19 oxide and nitride films the median was 0.8 too, but that range was 0.5 to 1.6, and it predicted the changes between one laboratory's films no better than assuming none. In–Zn and In–Ga–Zn oxides read 0.45 to 0.75, and no oxide of Hf or Zr could be checked. Other temperatures are nearly unchecked, and the cold values can be much lower still, as Si₃N₄'s was at 100 K.", "cautions": ["Some of these results are doubtful; see the notes after them."], "at_300_k_w_per_m_k": 0.714, "along_x_y_and_z_at_300_k_w_per_m_k": [0.688, 0.706, 0.748], "by_temperature_w_per_m_k": {"100 K": 0.424, "150 K": 0.544, "200 K": 0.624, "250 K": 0.678, "300 K": 0.714, "400 K": 0.757, "500 K": 0.78, "600 K": 0.794}, "notes_on_the_results": {"cautions": ["In this cell, the Bragg reflections are near or over our limit for a glass, so there may be some crystalline order."]}}, "dielectric_response": {"method": "Perturbation theory in r²SCAN+rVV10 by our DFT code, on a shifted 2×2×2 mesh, with the ions' part from the harmonic modes at Γ. One soft mode can dominate that part in a cell.", "known_error": "These weren't themselves checked against measurements. In 356 oxide cells both constants were a median 2% above those of a method in VASP, whose static constant erred by about 25% against measured oxides. That one was 1.6 to 1.8 times too high for five of nine films with much La or Zr, and only 0.4 to 0.6 of the four highest measured constants, those of Nb₂O₅, SrTa₂O₆, LaLuO₃ and a bismuth borate.", "electronic_dielectric_constant": 4.41, "static_dielectric_constant": 14.3, "mean_born_charges_e": {"In": 3.17, "O": -2.12, "Zn": 2.16}}, "notes_on_the_results": {"remarks": ["1 of the 6 melts showed Bragg peaks at first, and ended amorphous only when cooled again, faster."]}, "run_times": ["r²SCAN+rVV10 relaxation, perturbation theory with a field and Allen–Feldman sums in our DFT code (98 atoms): 634 s on 16 vCPUs (AMD EPYC)."]}